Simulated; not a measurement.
{"formula": "Rb4U3NpO12", "space_group": "I4/mmm", "property": "relaxed structure and formation energy", "method": {"name": "r²SCAN+U (U = 1 eV on uranium)", "program": "dft", "known_error": "On oxides and halides of Ce and uranium in our tests, it missed measured formation enthalpies by 0.04 eV per atom on average."}, "notes": ["A learned potential took the relaxation's first steps, and DFT finished it. No distortion of lower symmetry was looked for, except any that an order of spins or orbitals brings, so the crystal may be unstable against one.", "The values with spin–orbit coupling rest on a further run, with no atom moved and the spins started along c. All the others leave it out.", "The hull is built from a list of measured and predicted phases of these elements, in the same method. Most of those were relaxed by a learned potential and then loosely by DFT, which in a few left the potential's cell as it was.", "The energies of the metals with a U, and of O₂, F₂ and Cl₂, each have a shift that is fitted to measured formation enthalpies.", "A label such as U1 counts that element's sites, in the structure's order.", "Our list of phases has no other structure of this formula, so none was compared.", "A partly filled 5f shell has several states in r²SCAN, and a calculation can end in one that is up to 0.1 eV per atom above the lowest, with another gap and another ranking of the magnetic orders. An order of the 5f electrons can distort a crystal far more here than it really does: in our tests it strained a cubic one by 3.5%.", "The moments on uranium and neptunium are the spins alone, without the orbital moment, which opposes the spin and is usually as large or larger. The real moments on uranium and neptunium, and their order, may be quite different, or they may vanish.", "Uranium and neptunium have no stable isotopes, so this crystal is radioactive.", "The formation energy isn't corrected for spin–orbit coupling.", "With spin–orbit coupling a gap in r²SCAN+U is usually too narrow, so it needn't be nearer the real one than the gap without.", "r²SCAN+U can choose the wrong magnetic order, or give one to a crystal that really has none."], "caution": "Some of these results are doubtful; see the notes after them.", "structure": {"cell": {"a": 8.662, "c": 8.687}, "sites": [["Rb", "8f", 0.25, 0.25, 0.25], ["U", "2a", 0, 0, 0], ["U", "4c", 0, 0.5, 0], ["Np", "2b", 0, 0, 0.5], ["O", "4d", 0, 0.5, 0.25], ["O", "4e", 0, 0, 0.2389], ["O", "8i", 0.2558, 0, 0], ["O", "8j", 0.2564, 0.5, 0]], "relaxed_in": "r²SCAN+U (U = 1 eV on uranium)", "before_relaxation": {"source": "a calculated one from the Alexandria database", "space_group": "Im-3m", "cell": {"a": 8.71}, "sites": [["Rb", "8c", 0.25, 0.25, 0.25], ["U", "6b", 0, 0.5, 0.5], ["Np", "2a", 0, 0, 0], ["O", "12d", 0.25, 0, 0.5], ["O", "12e", 0.2542, 0, 0]]}}, "values": {"formation_energy_eV_per_atom": -3.129, "energy_above_hull_meV_per_atom": 12, "band_gap_eV": 1.22, "density_g_per_cm3": 7.57, "volume_Å3_per_atom": 16.29, "magnetic_order": "antiferromagnetic", "kind_of_order_is_decided_in_this_method": true, "net_moment_μB_per_formula_unit": 0.0, "band_gap_with_spin_orbit_eV": 1.1, "dimensions_of_bonding": 3, "is_polar": false, "nearest_neighbours_Å": {"U–O": 2.08, "Np–O": 2.11, "Rb–O": 3.06}, "neighbours": {"Rb": "12 O (4 at 3.06 and 8 at 3.07 Å) [RbO₁₂ cuboctahedron]", "U1 and U2": "6 O at 2.08 to 2.22 Å [UO₆ octahedron]", "Np": "6 O (4 at 2.11 and 2 at 2.27 Å) [NpO₆ octahedron]", "O1 and O3": "2 U at 2.12 to 2.22 Å (180° apart) and 4 Rb at 3.06 to 3.07 Å", "O2 and O4": "1 U at 2.08 to 2.22 Å, 1 Np at 2.11 to 2.27 Å and 4 Rb at 3.06 to 3.07 Å"}, "shortest_distances_of_other_pairs_Å": {"Rb–U": 3.75, "Rb–Np": 3.75}, "lowest_mixture_of_other_formulas": [{"formula": "RbUO3", "space_group": "Pm-3m", "share_of_atoms": 0.75, "formation_energy_eV_per_atom": -3.158, "structure_is_from": "the Materials Project"}, {"formula": "Rb2NpO4", "space_group": "I4/mmm", "share_of_atoms": 0.175, "formation_energy_eV_per_atom": -2.792, "structure_is_from": "the Materials Project"}, {"formula": "NpO2", "space_group": "Fm-3m", "share_of_atoms": 0.075, "formation_energy_eV_per_atom": -3.787, "structure_is_from": "the Materials Project"}], "energy_above_that_mixture_meV_per_atom": 12}, "notes_on_the_results": {"notes": ["The crystal's relaxation began in space group Im-3m with 20 atoms in the primitive cell, and didn't keep that symmetry.", "Through its 6 O, each U shares corners with 4 U (U–O–U 180°) and 2 Np. Through its 6 O, Np shares corners with 6 U. That count leaves out Rb.", "The formation energy is relative to bcc Rb, uranium's fitted energy, α-Np and O₂'s fitted energy.", "The starting structure's symmetry leaves electrons in a partly filled degenerate level, so strains that split it were tried too, and led to this state.", "Spin–orbit coupling, which the search of orders leaves out, splits an f shell's levels by itself, so the real crystal may gain nothing by distorting.", "Occupations of the f shells' natural orbitals, out of 1 for each spin, with U = 1 eV on uranium: U2, majority 1.00, 0.26, 0.22, 0.20, 0.09, 0.08, 0.07 and minority 0.19, 0.16, 0.14, 0.09, 0.08, 0.07, 0.00; U1, majority 1.00, 0.28, 0.20 × 2, 0.09 × 2, 0.06 and minority 0.22, 0.15 × 2, 0.09, 0.08, 0.06, 0.00. These 5f orbitals are found without spin–orbit coupling, which would mix them, so the real states are combinations of them.", "The electrons with a U may settle in several states, and this is the lowest that a search found in this cell.", "Whether the band gap is direct is left open, since the calculated cell, of 40 atoms, is nearly 8 copies of a smaller one, whose bands it folds together. r²SCAN puts the filled 5f levels of neptunium too high and the empty ones too low, so the real gap may be much wider than r²SCAN's, as it was by 1.5 to 2 eV in our tests of three dioxides.", "Its band edges weren't searched for again with spin–orbit coupling, so its gap with that may be too wide."]}, "run_times": {"relaxation_and_ground_state": ["The learned potential PET-OMat, first guess at the structure, which DFT may not use (20 atoms): 9 s on 4 vCPUs (AMD EPYC).", "r²SCAN+U single point, 22 runs (20 atoms): from 31 s (5×5×5 k-mesh, light settings) to 97 s (3×3×3 k-mesh, spin-polarised) on 4 vCPUs (Intel Xeon), summing to 25 min.", "r²SCAN+U single point, 65 runs (spin-polarised): from 20 s (20 atoms, 5×5×5 k-mesh, light settings) to 3.0 min (40 atoms, 32 k-points, light settings) on 16 vCPUs, summing to 78 min.", "r²SCAN+U search for the lowest filling of the orbitals, 3 runs (spin-polarised, light settings): from 32 s (40 atoms, 4 k-points) to 11 min (20 atoms, 2×2×2 k-mesh) on 4 vCPUs (Intel Xeon), summing to 19 min.", "r²SCAN+U relaxation, 13 runs (spin-polarised): from 51 s (20 atoms, 4×4×4 k-mesh, 2 steps) to 8.9 min (20 atoms, 3×3×3 k-mesh, 20 steps) on 16 vCPUs (Intel Xeon), summing to 33 min.", "r²SCAN+U single point with band energies, 3 runs (40 atoms, spin-polarised): from 69 s (16 k-points, bands at 11 k-points) to 2.5 min (54 k-points, bands at 35 k-points) on 16 vCPUs (Intel Xeon), summing to 5.6 min.", "r²SCAN+U+SOC single point with band energies (40 atoms, 16 k-points, bands at 11 k-points): 29 min on 16 vCPUs (Intel Xeon).", "Together these used 42 vCPU-hours."]}}